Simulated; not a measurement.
{"formula": "MgPd4Pt4", "space_group": "I4/mmm", "property": "electric field gradients and quadrupole couplings", "method": {"name": "r²SCAN", "program": "our DFT code", "known_error": "These runs use's own PAW data, which differ from the ground state's."}, "notes": ["The gradients are for atoms at rest. Vzz is the tensor's principal value of largest size. A coupling is the size of eQVzz/h, for the isotope's tabulated quadrupole moment Q (Stone, IAEA, INDC(NDS)-0833, 2021).", "Spin–orbit coupling is left out, which can move the gradients at and beside Pt. In our tests it moved some heavy elements' by next to nothing, and Bi's in Bi₂Se₃ by over half.", "We haven't compared a gradient at Pt with measurement, so the known error doesn't cover it."], "caution": "Some of these results are doubtful; see the notes after them.", "structure": {"cell": {"a": 8.411, "c": 3.838}, "sites": [["Mg", "2a", 0, 0, 0], ["Pd", "8h", 0.3345, 0.3345, 0], ["Pt", "8i", 0.3324, 0, 0]], "relaxed_in": "r²SCAN", "starting_structure": "a calculated one from the Alexandria database"}, "values": {"sites": {"Mg": {"Vzz_1e21_V_per_m2": 0.22, "asymmetry": 0.0, "isotope": "25Mg", "quadrupole_coupling_size_MHz": 1.04, "highest_NQR_line_MHz": 0.311}, "Pd": {"Vzz_1e21_V_per_m2": 1.36, "asymmetry": 0.75, "isotope": "105Pd", "quadrupole_coupling_size_MHz": 21.7, "highest_NQR_line_MHz": 5.99}, "Pt": {"Vzz_1e21_V_per_m2": -2.24, "asymmetry": 0.34, "Vzz_axis": "at right angles to c (along its bonds to Mg and Pt)"}}}, "ground_state": {"method": "r²SCAN", "program": "our DFT code", "energy_above_hull_meV_per_atom": 25, "magnetic_order": "none"}, "notes_on_the_results": {"notes": ["At Pt, a coarser mesh of k-points changes the gradient by 8%.", "By Löwdin's projections in our DFT code, Pt's d orbitals hold 9.03 electrons, and dxy + dx²−y² − (dxz + dyz)/2 − dz² is −0.10, with z along the axis of Vzz. These counts move charge from anions to cations, so they compare only between sites with like neighbours, and to about 0.03 electron. A positive imbalance makes Vzz more positive, but uneven p orbitals, which aren't counted, often outweigh it.", "The gradient at Pd and Pt is what is left of large parts that cancel. In our repeats of gradients over 0.3 × 10²¹ V/m² that passed our other checks, our DFT code's and VASP's sizes differed by over a quarter at 3 of 36 sites of Pd.", "At Mg and Pd, a coarser mesh of k-points may change the gradient by up to a quarter, or by 0.04 × 10²¹ V/m² where it is small."]}, "run_times": {"this_property": ["Our DFT code, r²SCAN single point with electric field gradients (9 atoms, 3,000 k-points): 3.5 min on 4 vCPUs (Intel Xeon).", "Our DFT code, r²SCAN single point with electric field gradients on a coarser k-mesh as a check (9 atoms, 1,440 k-points): 82 s on 4 vCPUs (Intel Xeon).", "Our DFT code, r²SCAN single point (9 atoms, 648 k-points): 30 s on 4 vCPUs (AMD EPYC).", "Together these used 22 vCPU-minutes."]}}